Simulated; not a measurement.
{"material": "amorphous Ge₃₄Sb₁₆Te₄₂Se₈", "family": "chalcogenide glasses", "design": {"Ge": 34, "As": 0, "Sb": 16, "Si": 0, "Ga": 0, "chalcogens": {"Te": 84, "Se": 16}}, "nominal_atomic_percent": {"Ge": 34, "Sb": 16, "Te": 42.0, "Se": 8.0}, "method": "A learned potential (a NEP fitted to r²SCAN-D3) cooled 16 melts of about 400 atoms from 1400 K at 0.5 K/ps in LAMMPS. The melts were cooled under 0.1 GPa, which was then released. The densities and neighbours are the potential's, at 300 K, over the 16 that stayed amorphous. The mean coordination counts an atom's neighbours, which lie within 1.18 times the sum of the covalent radii. The neighbours are counted in the same way. The rest are means over small cells, which the potential quenched faster. r²SCAN-D3 in the DFT code relaxed the atoms without spin, in a cell whose volume the potential had set, and HSE06 was run on the result. A gap lies between a cell's highest filled and lowest empty levels at Γ. The gap without tail states leaves about four orbitals per hundred atoms out of each band. The formation energy is from the elements' crystals, with no correction. The quench is many orders of magnitude faster than any real melt's, and the glass has no hydrogen or pores, so a deposited film may be denser or lighter. This composition may crystallise or unmix when it is really melted. In tests r²SCAN-D3 lowered the potential's resting cells by 20 to 75 meV/atom, so the potential's structures are approximate.", "check_against_measurements": {"summary": "This method's density was compared with 44 bulk chalcogenide glasses. It was 5% low on average and 12% low at worst, and a change between any two was off by 4.4% (root mean square). Between like glasses of one series it did no better than keeping the volume of an atom constant. The error follows the composition, for a reason that is unchecked. Ge–As–Se glasses with at most 25% Ge and at least 60% Se were 6 to 10% too light and GeS₂ 12%, while selenides with 33 to 40% Ge were within 2%, glasses with Ga within about 3%, and tellurides 0 to 5% too light. The number density is the same quantity over the known mean mass, so it has the same errors. No deposited film was compared, and nor was any gap, formation energy or coordination number.", "properties": {"density": {"bar": "met", "least_change_taken_as_resolved": "13%"}, "number density": {"bar": "met", "least_change_taken_as_resolved": "13%"}}}, "density_g_per_cm3": {"mean": 5.493, "standard_error": 0.013}, "atoms_per_nm3": {"mean": 31.784, "standard_error": 0.073}, "mean_coordination": {"mean": 3.086, "standard_error": 0.01}, "formation_energy_ev_per_atom": {"mean": 0.012, "standard_error": 0.004}, "r2scan_gap_ev": {"mean": 0.496, "standard_error": 0.059}, "r2scan_gap_without_tail_states_ev": {"mean": 1.023, "standard_error": 0.032}, "hse06_gap_ev": {"mean": 0.694, "standard_error": 0.083}, "hse06_gap_without_tail_states_ev": {"mean": 1.292, "standard_error": 0.038}, "each_glass_density_g_per_cm3": [5.584, 5.465, 5.416, 5.456, 5.482, 5.49, 5.537, 5.47, 5.471, 5.602, 5.469, 5.51, 5.551, 5.454, 5.461, 5.476], "neighbours": {"Ge": {"Ge": {"number": 0.757, "distance_angstrom": 2.549}, "Sb": {"number": 0.281, "distance_angstrom": 2.765}, "Se": {"number": 0.443, "distance_angstrom": 2.502}, "Te": {"number": 2.198, "distance_angstrom": 2.751}}, "Sb": {"Ge": {"number": 0.598, "distance_angstrom": 2.765}, "Sb": {"number": 0.59, "distance_angstrom": 2.967}, "Se": {"number": 0.256, "distance_angstrom": 2.74}, "Te": {"number": 2.059, "distance_angstrom": 2.971}}, "Se": {"Ge": {"number": 1.885, "distance_angstrom": 2.502}, "Sb": {"number": 0.512, "distance_angstrom": 2.74}}, "Te": {"Ge": {"number": 1.779, "distance_angstrom": 2.751}, "Sb": {"number": 0.784, "distance_angstrom": 2.971}, "Te": {"number": 0.015, "distance_angstrom": 3.1}}}, "small_cells": {"asked": 6, "relaxed": 6, "with_hse06": 6, "whose_relaxation_ended_early": 0, "with_crystalline_order": 0}, "run_times": ["a learned potential's quench at 0.5 K/ps in LAMMPS, 4 melts to a run, 4 runs (400 atoms): 5,956 to 7,638 s each on 4 vCPUs (AMD EPYC).", "a learned potential's quench of 6 small cells in LAMMPS (78 atoms): 205 s on 4 vCPUs (AMD EPYC).", "r²SCAN-D3 relaxation, 6 runs (76 to 84 atoms): 133 to 515 s each on 16 vCPUs (AMD EPYC, Intel Xeon).", "r²SCAN-D3 single point, 6 runs (76 to 84 atoms): 9 to 28 s each on 16 vCPUs (AMD EPYC, Intel Xeon).", "HSE06 single point, 6 runs (76 to 84 atoms): 25 to 77 s each on 16 vCPUs (AMD EPYC, Intel Xeon)."]}